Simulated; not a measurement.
{"material": "amorphous SiO₂/largely crystalline HfO₂ with an oxide layer of 75% Mg and 25% Li", "family": "dipole layers between amorphous silica and largely crystalline hafnia", "design": {"dopant": "Mg", "codopant": "Li", "share": 25}, "added_cations_1e14_per_cm2": {"Li": 1.81, "Mg": 5.44}, "method": "Learned potentials made this structure. NEP89 quenched the two films, and PET-MAD relaxed them, and then, with every mass set to 25 u, melted the middle of the stack at 5000 K, held it at 3200 K for 4.5 ps, cooled it to 1400 K in 9 ps and then to 100 K, and relaxed it. r²SCAN at 500 eV (PAW, Γ point, dipole correction) then relaxed it for up to 12 steps, towards 0.12 eV/Å. Atoms tagged 0 stayed where the potentials put them, and those tagged 2 moved as one body. The undoped stacks' and crystalline oxides' values were calculated beforehand in the DFT code, with the same PAW files. A threshold shift is the vacuum step of a blank, which is the same stack with a layer of HfO₂, less this stack's.", "check_against_measurements": "This method missed its check: for six elements, differences between mean shifts were 0.32 V off, where 0.25 was allowed and predicting no change gives 0.44. That supports a large change's direction, and not its size. The other quantities are unchecked. No measured shift was compared for Li.", "limits": "There is no silicon channel, gate metal or fixed charge, and the layer was put at the interface by hand. The potentials have no explicit long-range electrostatics. PET-MAD's energies favour large dipoles more than r²SCAN's do, so it probably exaggerates differences between layers. The slab's free faces can set its gap. The melt's height is fixed by an assumed volume for each oxide, which the added thickness mostly repeats.", "note": "This is one small glass. Its step scatters from glass to glass by 0.6 to 1.2 V, depending on the layer, so only the mean of many is a prediction. A state's shares are as the DFT code divides it among the atoms, and another division would give other shares.", "zero_of_the_shifts": "The blank only adds HfO₂ to HfO₂, which should shift nothing, yet its vacuum step lies 0.26 ± 0.05 V from that of the stack with no layer, for an unknown cause. So the zero of these shifts is unsure by about that much, and those from the blank were mostly more negative than the measured ones.", "threshold_shift_of_all_cells_V": {"mean": -0.521, "standard_error": 0.086, "cells": 126, "mean_from_the_stack_with_no_layer": -0.262}, "r2SCAN": {"vacuum_step_hafnia_less_silica_eV": -0.619, "slab_gap_eV": 4.481, "highest_filled_state_shares": {"Si": 0.0, "O": 0.95, "Hf": 0.04, "Li": 0.0, "Mg": 0.0}, "lowest_empty_state_shares": {"Si": 0.0, "O": 0.4, "Hf": 0.58, "Li": 0.0, "Mg": 0.01}, "threshold_shift_V": -1.222, "largest_force_left_eV_per_angstrom": 0.101, "dopants": {"Li": {"effective_coordination_number": 3.27, "oxygen_bond_angstrom": 1.965, "share_of_its_oxygens_on_Si": 0.83, "share_of_its_oxygens_on_Hf": 0.17}, "Mg": {"effective_coordination_number": 4.55, "oxygen_bond_angstrom": 2.047, "share_of_its_oxygens_on_Si": 0.54, "share_of_its_oxygens_on_Hf": 0.67}}, "Si_O_Si_bridges": 41, "oxygens_on_one_Si": 14, "O_O_bonds": 0}, "structure_from_the_learned_potentials": {"cell_angstrom": [10.5, 10.5, 28.0], "elements": "Si O O O O Si Si O O O Si O Si O O Si Si O Si Si O O O O O O O Si O O Si O O O O O O O Si O Si Si O O Si O Si O O O O Si O O O O Si O O O Si O O Si O O Si O O Si Si Si O O O O Hf O O Hf Hf O O O O O Hf O O O O O Hf O O O Hf O O O O O O Hf O O Hf Hf Hf O O O O O Hf O O Hf Hf Hf O O Hf O O Hf O O O O Hf Hf O O Hf O Hf O Hf Hf O Hf Hf O Li O O Mg O O Li Mg Mg Mg O O Mg O Mg", "tags": "111110100100100011010101010011010011110010011010100100100001111001011011112111211211121112121122212211112122121221111112222221212122112222122222111111111111111", "positions_angstrom": [[10.405, 2.592, 12.208], [4.439, 5.538, 13.825], [1.258, 6.546, 12.444], [1.732, 1.093, 14.473], [10.036, 4.426, 15.094], [1.683, 9.349, 6.03], [9.168, 6.841, 9.711], [3.358, 4.165, 8.626], [4.925, 0.256, 5.788], [8.324, 8.052, 10.341], [9.61, 0.079, 6.215], [5.833, 0.377, 8.255], [2.933, 2.24, 11.578], [0.012, 7.313, 8.907], [5.95, 8.423, 5.458], [5.747, 9.278, 8.525], [8.108, 1.684, 10.134], [1.435, 5.068, 10.174], [7.364, 8.308, 6.303], [5.702, 1.725, 12.308], [2.105, 6.207, 7.874], [0.215, 4.142, 12.356], [8.967, 1.576, 6.037], [9.703, 2.131, 13.651], [4.511, 8.769, 7.579], [5.252, 8.889, 9.954], [7.072, 8.589, 7.886], [4.584, 9.181, 5.985], [8.358, 0.087, 10.219], [3.24, 3.737, 12.176], [1.116, 0.447, 8.335], [4.12, 1.285, 12.198], [8.209, 4.13, 6.727], [3.106, 8.949, 5.307], [9.896, 2.297, 16.411], [5.615, 3.152, 13.123], [6.673, 1.902, 10.979], [10.322, 9.233, 11.569], [8.014, 2.541, 6.959], [8.266, 6.064, 8.627], [6.919, 9.606, 13.78], [0.682, 6.831, 7.502], [0.907, 7.991, 6.424], [1.355, 1.886, 11.861], [8.735, 9.351, 11.185], [1.533, 2.036, 8.32], [2.817, 1.843, 15.347], [8.243, 2.182, 8.531], [9.601, 5.928, 10.953], [2.145, 10.183, 7.342], [6.48, 2.259, 6.551], [1.38, 9.406, 11.045], [10.131, 0.107, 7.772], [10.202, 5.732, 6.846], [6.25, 0.608, 13.379], [7.892, 6.78, 6.133], [8.597, 5.654, 7.077], [3.987, 2.076, 7.36], [8.492, 9.428, 5.895], [8.069, 9.422, 12.648], [0.56, 5.459, 11.504], [3.733, 6.335, 10.051], [9.322, 2.34, 11.012], [5.31, 1.259, 6.992], [0.48, 10.253, 5.336], [3.375, 2.059, 10.039], [3.064, 2.584, 8.558], [1.253, 0.062, 9.894], [2.073, 8.23, 10.226], [2.675, 5.5, 9.193], [4.215, 3.977, 13.481], [9.276, 2.98, 15.048], [3.91, 0.032, 18.967], [7.667, 2.967, 15.326], [2.081, 9.187, 20.879], [8.983, 7.77, 16.753], [7.431, 9.305, 17.333], [7.376, 7.839, 18.803], [9.079, 9.187, 20.878], [4.054, 9.455, 16.998], [2.133, 6.466, 18.606], [3.831, 8.861, 22.692], [3.863, 5.37, 19.108], [0.488, 7.688, 18.31], [0.361, 0.036, 19.022], [2.076, 1.214, 20.678], [0.402, 3.985, 17.261], [0.316, 5.277, 19.046], [5.162, 5.496, 16.917], [5.58, 3.935, 20.878], [9.16, 10.408, 17.126], [9.081, 3.939, 20.881], [5.496, 6.721, 18.553], [7.394, 9.988, 15.261], [3.83, 1.168, 22.632], [0.329, 6.42, 22.642], [3.832, 10.3, 21.161], [4.006, 0.717, 15.538], [7.33, 6.419, 22.637], [2.081, 3.939, 20.876], [0.58, 9.06, 15.054], [7.439, 0.085, 19.043], [5.464, 2.867, 16.869], [5.595, 1.596, 18.591], [0.333, 3.609, 22.691], [9.049, 5.045, 17.255], [5.58, 7.714, 22.268], [0.329, 10.302, 21.162], [6.946, 4.26, 16.93], [7.329, 3.609, 22.693], [7.526, 2.603, 18.312], [0.329, 8.862, 22.691], [9.078, 1.215, 20.681], [7.094, 5.816, 15.404], [5.334, 6.88, 15.118], [0.412, 2.585, 18.714], [3.634, 7.824, 18.276], [9.177, 1.395, 18.529], [9.05, 6.617, 18.547], [9.079, 7.715, 22.268], [9.081, 6.466, 20.684], [3.831, 6.419, 22.64], [5.579, 2.463, 22.267], [5.578, 1.214, 20.681], [0.33, 1.169, 22.634], [2.16, 1.261, 18.564], [7.328, 8.86, 22.692], [3.796, 2.53, 18.818], [5.578, 6.462, 20.684], [2.209, 2.468, 16.761], [9.08, 2.464, 22.267], [2.079, 7.716, 22.271], [5.799, 0.154, 17.156], [7.101, 5.319, 18.843], [0.33, 5.054, 21.168], [5.581, 9.185, 20.875], [3.831, 5.052, 21.166], [7.331, 1.168, 22.638], [0.266, 9.217, 17.009], [7.331, 5.051, 21.166], [2.079, 6.466, 20.687], [2.08, 2.464, 22.263], [7.331, 10.302, 21.164], [3.83, 3.61, 22.691], [0.014, 0.463, 14.521], [2.196, 9.277, 12.459], [2.096, 10.159, 17.135], [3.65, 8.08, 9.242], [3.679, 8.333, 15.343], [5.774, 8.069, 16.864], [0.567, 8.171, 13.29], [2.453, 9.716, 14.395], [8.987, 6.104, 15.521], [3.765, 3.991, 17.411], [6.042, 8.255, 13.828], [3.51, 3.216, 14.737], [2.917, 7.227, 11.743], [2.056, 5.14, 17.096], [6.08, 1.396, 15.47]]}, "structure_after_r2SCAN": {"cell_angstrom": [10.5, 10.5, 28.0], "elements": "Si O O O O Si Si O O O Si O Si O O Si Si O Si Si O O O O O O O Si O O Si O O O O O O O Si O Si Si O O Si O Si O O O O Si O O O O Si O O O Si O O Si O O Si O O Si Si Si O O O O Hf O O Hf Hf O O O O O Hf O O O O O Hf O O O Hf O O O O O O Hf O O Hf Hf Hf O O O O O Hf O O Hf Hf Hf O O Hf O O Hf O O O O Hf Hf O O Hf O Hf O Hf Hf O Hf Hf O Li O O Mg O O Li Mg Mg Mg O O Mg O Mg", "tags": "111110100100100011010101010011010011110010011010100100100001111001011011112111211211121112121122212211112122121221111112222221212122112222122222111111111111111", "positions_angstrom": [[10.539, 2.579, 12.09], [4.608, 5.634, 13.561], [1.329, 6.539, 12.416], [2.01, 1.153, 14.262], [10.323, 4.389, 14.91], [1.683, 9.349, 6.03], [9.173, 6.835, 9.711], [3.358, 4.165, 8.626], [4.925, 0.256, 5.788], [8.338, 8.057, 10.322], [9.61, 0.079, 6.215], [5.833, 0.377, 8.255], [3.059, 2.234, 11.515], [0.012, 7.313, 8.907], [5.95, 8.423, 5.458], [5.747, 9.278, 8.525], [8.213, 1.664, 10.088], [1.422, 5.078, 10.136], [7.364, 8.308, 6.303], [5.831, 1.758, 12.214], [2.105, 6.207, 7.874], [0.288, 4.129, 12.287], [8.967, 1.576, 6.037], [9.902, 2.06, 13.529], [4.511, 8.769, 7.579], [5.277, 8.868, 9.954], [7.072, 8.589, 7.886], [4.584, 9.181, 5.985], [8.53, 0.081, 10.118], [3.37, 3.757, 12.036], [1.116, 0.447, 8.335], [4.252, 1.308, 12.158], [8.209, 4.13, 6.727], [3.106, 8.949, 5.307], [10.136, 2.286, 16.241], [5.783, 3.229, 12.934], [6.781, 1.868, 10.887], [10.45, 9.13, 11.474], [8.014, 2.541, 6.959], [8.266, 6.064, 8.627], [7.101, 9.666, 13.636], [0.682, 6.831, 7.502], [0.907, 7.991, 6.424], [1.481, 1.9, 11.733], [8.881, 9.353, 11.091], [1.533, 2.036, 8.32], [3.09, 1.901, 15.143], [8.243, 2.182, 8.531], [9.619, 5.951, 10.973], [2.145, 10.183, 7.342], [6.48, 2.259, 6.551], [1.494, 9.336, 10.959], [10.131, 0.107, 7.772], [10.202, 5.732, 6.846], [6.408, 0.664, 13.283], [7.892, 6.78, 6.133], [8.597, 5.654, 7.077], [3.987, 2.076, 7.36], [8.492, 9.428, 5.895], [8.278, 9.55, 12.553], [0.592, 5.476, 11.481], [3.785, 6.272, 10.048], [9.438, 2.339, 10.92], [5.31, 1.259, 6.992], [0.48, 10.253, 5.336], [3.478, 1.996, 9.981], [3.064, 2.584, 8.558], [1.324, 0.027, 9.865], [2.138, 8.143, 10.143], [2.675, 5.5, 9.193], [4.392, 4.058, 13.289], [9.522, 2.968, 14.884], [4.203, 0.036, 18.73], [7.918, 2.995, 15.121], [2.401, 9.182, 20.62], [9.29, 7.785, 16.522], [7.728, 9.317, 17.116], [7.678, 7.83, 18.566], [9.4, 9.182, 20.618], [4.349, 9.478, 16.8], [2.444, 6.472, 18.357], [4.152, 8.856, 22.432], [4.172, 5.366, 18.844], [0.795, 7.685, 18.086], [0.66, 0.03, 18.755], [2.397, 1.209, 20.418], [0.708, 3.997, 17.034], [0.634, 5.27, 18.785], [5.429, 5.534, 16.647], [5.9, 3.93, 20.618], [9.449, 10.419, 16.876], [9.401, 3.934, 20.622], [5.795, 6.733, 18.31], [7.622, 10.023, 15.096], [4.15, 1.163, 22.372], [0.649, 6.415, 22.383], [4.152, 10.295, 20.902], [4.285, 0.798, 15.36], [7.651, 6.414, 22.378], [2.402, 3.934, 20.617], [0.845, 9.121, 14.877], [7.76, 0.087, 18.802], [5.745, 2.91, 16.65], [5.89, 1.626, 18.366], [0.653, 3.604, 22.431], [9.334, 5.062, 17.024], [5.9, 7.709, 22.008], [0.65, 10.297, 20.903], [7.22, 4.3, 16.693], [7.649, 3.604, 22.433], [7.811, 2.611, 18.072], [0.65, 8.857, 22.431], [9.398, 1.21, 20.421], [7.371, 5.86, 15.151], [5.581, 6.911, 14.905], [0.708, 2.593, 18.493], [3.937, 7.832, 18.05], [9.472, 1.415, 18.275], [9.365, 6.629, 18.297], [9.4, 7.71, 22.009], [9.402, 6.461, 20.424], [4.152, 6.414, 22.38], [5.9, 2.458, 22.008], [5.898, 1.209, 20.422], [0.65, 1.164, 22.374], [2.449, 1.277, 18.324], [7.649, 8.855, 22.432], [4.083, 2.537, 18.568], [5.898, 6.457, 20.424], [2.452, 2.504, 16.548], [9.401, 2.458, 22.007], [2.4, 7.711, 22.012], [6.086, 0.174, 16.962], [7.375, 5.316, 18.575], [0.651, 5.049, 20.909], [5.902, 9.18, 20.616], [4.151, 5.047, 20.907], [7.651, 1.162, 22.379], [0.554, 9.238, 16.828], [7.651, 5.046, 20.906], [2.399, 6.461, 20.427], [2.401, 2.458, 22.004], [7.652, 10.296, 20.905], [4.15, 3.604, 22.432], [0.284, 0.5, 14.418], [2.353, 9.245, 12.341], [2.396, 10.176, 16.895], [3.735, 7.997, 9.221], [3.937, 8.361, 15.14], [6.061, 8.09, 16.634], [0.727, 8.206, 13.214], [2.7, 9.753, 14.235], [9.271, 6.107, 15.278], [4.053, 4.015, 17.158], [6.25, 8.307, 13.623], [3.748, 3.315, 14.585], [3.035, 7.175, 11.746], [2.345, 5.171, 16.829], [6.334, 1.43, 15.302]]}, "run_times": ["melt and quench of 2 cells with the learned potential PET-MAD, 64 runs (159 atoms): 2,486 to 4,878 s each on 4 vCPUs (AMD EPYC, Intel Xeon).", "r²SCAN relaxation, 127 runs (159 atoms): 87 to 1,360 s each on 16 vCPUs (AMD EPYC, Intel Xeon).", "HSE06 single point, 4 runs (159 atoms): 569 to 758 s each on 16 vCPUs (Intel Xeon)."]}